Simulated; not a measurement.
{"formula": "As2Te3", "space_group": "C2/m", "property": "a dopant's or impurity's charge states, levels and formation energy", "of": {"defect": "interstitial Ta"}, "series": ["Guests between the atoms in As2Te3 (C2/m)", "Ta between the atoms in different crystals"], "results": {"r²SCAN+rVV10": {"method": {"name": "r²SCAN+rVV10 supercell at one k-point, searched from several starting structures in PBEsol, corrected for its size, and set against HSE06's band edges", "program": "VASP 6.6.1 for the supercells and the alignment of the band edges, and our DFT code for the host's permittivities, gap in HSE06 and competing phases, with our own scripts for the search, the relaxations and the size correction", "known_error": "As it's run here, against 10 measured levels of interstitials (all in Si or Ge), this method was 0.08 eV off on average, or 7% of the gap (18% at worst), where guessing mid-gap is 27% off. Any that it didn't find in the gap (2) count as at its edge. That passed our mark. As it's run here, against 33 measured levels of 4d and 5d metals on a site (21 in Si or Ge), this method was 0.18 eV off on average, or 14% of the gap (35% at worst), and mostly too high, where guessing mid-gap is 26% off. Any that it didn't find in the gap (5) count as at its edge. That passed our mark. For impurities of all sorts it missed our pass mark in Ge, since it lacked over a fifth of the levels and it often mistook the change from one guest to another: 29 levels were 24% of the gap off on average, and mostly too high. The tests of the method as it's run here weren't blind: the calculation, and our rules for which values count, were refined after results on those cases had been seen, though nothing was fitted to them. Formation energies were checked only for 8 interstitial 3d metals in Si, and were 0.43 eV (16%) from measured ones on average, and mostly too low.", "formation_energies": "They are VASP's, and aren't shifted to our DFT code's, since no repeat in that code gave one. Only one of the host's elements is set by our DFT code's formation energy of the host. VASP's PAW files here are lighter, and on 247 binary compounds such files' formation energies differed from our DFT code's by 2% on average, but by up to 0.6 eV an ion in oxides."}, "values": {"stable_charges": null, "transition_levels": null, "formation_energy_with_fermi_level_at_valence_band_top_eV": null, "formation_energy_with_fermi_level_in_mid_gap_eV": null}}, "HSE06": {"method": {"name": "HSE06 supercell at one k-point, with the atoms relaxed from where r²SCAN+rVV10 left them after a search in PBEsol, and also from where the other hybrid did, and corrected for its size", "program": "Our DFT code, after the semilocal runs in VASP 6.6.1, with our own scripts for the search, the relaxations and the size correction", "known_error": "As it's run here, against 9 measured levels of interstitials (all in Si or Ge), this method was 0.13 eV off on average, or 12% of the gap (28% at worst), where guessing mid-gap is 26% off. Any that it didn't find in the gap (2) count as at its edge. That missed our pass mark, since it lacked over a fifth of the levels. It gave no value for 1 more. As it's run here, against 33 measured levels of 4d and 5d metals on a site (21 in Si or Ge), this method was 0.12 eV off on average, or 10% of the gap (32% at worst), and mostly too high, where guessing mid-gap is 26% off. Any that it didn't find in the gap (6) count as at its edge. That passed our mark. For impurities of all sorts it missed our pass mark in Ge, since it lacked over a fifth of the levels and it often mistook the change from one guest to another: 30 levels were 24% of the gap off on average, and mostly too high. The tests of the method as it's run here weren't blind: the calculation, and our rules for which values count, were refined after results on those cases had been seen, though nothing was fitted to them."}, "values": {"stable_charges": null, "transition_levels": null}}, "DD-RSH-CAM": {"method": {"name": "DD-RSH-CAM supercell at one k-point, with the atoms relaxed from where r²SCAN+rVV10 left them after a search in PBEsol, and also from where the other hybrid did, and corrected for its size", "program": "Our DFT code, after the semilocal runs in VASP 6.6.1, with our own scripts for the search, the relaxations and the size correction", "known_error": "As it's run here, against 9 measured levels of interstitials (all in Si or Ge), this method was 0.23 eV off on average, or 20% of the gap (54% at worst), and mostly too high, where guessing mid-gap is 26% off. Any that it didn't find in the gap (2) count as at its edge. That missed our pass mark, since it lacked over a fifth of the levels. It gave no value for 1 more. As it's run here, against 31 measured levels of 4d and 5d metals on a site (21 in Si or Ge), this method was 0.17 eV off on average, or 13% of the gap (32% at worst), and mostly too high, where guessing mid-gap is 25% off. Any that it didn't find in the gap (6) count as at its edge. That passed our mark. It gave no value for 2 more. For impurities of all sorts it missed our pass mark in Ge, since it lacked over a fifth of the levels and it often mistook the change from one guest to another: 30 levels were 23% of the gap off on average, and mostly too high. The tests of the method as it's run here weren't blind: the calculation, and our rules for which values count, were refined after results on those cases had been seen, though nothing was fitted to them."}, "values": {"stable_charges": null, "transition_levels": null}}}, "explaining_quantities": {"about": "These are for the first supercell, and the charges that came out stable, except those whose energy is only an estimate. Each functional relaxes from the last one's structure, and stops once it's predicted to gain under 8 meV more (16 in r²SCAN, after its first step), so distances may be a few hundredths of an Å off its own minimum, or still the last one's. One k-point can split bonds that should be equal, by as much as 6% for a soft centre in a narrow gap, and so a splitting of that size doesn't show a real distortion. A guest's move off its site may be false too. Orbitals are Kohn–Sham ones at the supercell's one k-point, which misses the band edges, and count from that functional's own valence-band top with no correction for the cell's charge, so they aren't transition levels. The nearest atoms needn't all be bonded.", "host_band_edges_on_r²SCAN+rVV10's_structure_with_the_mean_potentials_aligned": {"r²SCAN+rVV10": {"valence_band_top_eV": 0.0, "conduction_band_bottom_eV": 0.52}, "HSE06": {"valence_band_top_eV": -0.15, "conduction_band_bottom_eV": 0.61}}, "r²SCAN+rVV10": {"moments_and_shares": "within VASP's atomic spheres", "by_charge": {"+5": {"is_settled": false, "nearest_atoms_Å": {"Te": [2.75, 2.76, 2.78], "As": [2.72, 2.72]}, "the_cell's_moment_μB": 0, "highest_filled_orbital": {"percent_on_the_guest": 1}, "lowest_empty_orbital": {"percent_on_the_guest": 15}}, "+3": {"is_settled": false, "nearest_atoms_Å": {"Te": [2.8, 2.8, 2.8], "As": [2.63, 2.7, 2.71]}, "largest_move_of_a_host_atom_Å": 0.52, "the_cell's_moment_μB": 0, "highest_filled_orbital": {"percent_on_the_guest": 18}, "lowest_empty_orbital": {"eV": 0.54, "percent_on_the_guest": 8}}, "+1": {"is_settled": false, "nearest_atoms_Å": {"As": [2.67, 2.68], "Te": [2.67, 2.68, 2.87, 2.89]}, "largest_move_of_a_host_atom_Å": 0.77, "the_cell's_moment_μB": 0, "highest_filled_orbital": {"eV": 0.03, "percent_on_the_guest": 3}, "lowest_empty_orbital": {"eV": 0.57, "percent_on_the_guest": 1}}}}, "HSE06": {"moments_and_shares": "Hirshfeld's and Voronoi's, in our DFT code", "by_charge": {"+5": {"is_settled": false, "nearest_atoms_Å": {"Te": [2.75, 2.75, 2.76], "As": [2.73, 2.73]}, "largest_move_of_a_host_atom_Å": 0.48, "the_cell's_moment_μB": 0, "highest_filled_orbital": {"eV": -0.22, "percent_on_the_guest": 1}, "lowest_empty_orbital": {"eV": 0.71, "percent_on_the_guest": 9}}, "+3": {"is_settled": false, "nearest_atoms_Å": {"Te": [2.79, 2.88, 2.88], "As": [2.6, 2.68, 2.68]}, "largest_move_of_a_host_atom_Å": 0.72, "the_cell's_moment_μB": 0, "highest_filled_orbital": {"eV": -0.16, "percent_on_the_guest": 15}, "lowest_empty_orbital": {"eV": 0.91, "percent_on_the_guest": 5}}, "0": {"is_settled": false, "nearest_atoms_Å": {"As": [2.69, 2.7], "Te": [2.7, 2.72, 2.76, 2.84]}, "largest_move_of_a_host_atom_Å": 0.82, "the_cell's_moment_μB": 1, "moment_on_the_guest_μB": 0.06, "highest_filled_orbital": {"percent_on_the_guest": 5}, "lowest_empty_orbital": {"eV": 0.71, "percent_on_the_guest": 4}}}}, "DD-RSH-CAM": {"moments_and_shares": "Hirshfeld's and Voronoi's, in our DFT code", "by_charge": {"+5": {"is_settled": false, "nearest_atoms_Å": {"Te": [2.76, 2.76, 2.77], "As": [2.73, 2.73]}, "the_cell's_moment_μB": 0, "highest_filled_orbital": {"percent_on_the_guest": 1}, "lowest_empty_orbital": {"eV": 0.54, "percent_on_the_guest": 9}}, "+3": {"is_settled": false, "nearest_atoms_Å": {"Te": [2.79, 2.88, 2.88], "As": [2.67, 2.67]}, "largest_move_of_a_host_atom_Å": 0.72, "the_cell's_moment_μB": 0, "highest_filled_orbital": {"eV": -0.14, "percent_on_the_guest": 15}, "lowest_empty_orbital": {"eV": 0.72, "percent_on_the_guest": 5}}, "+1": {"is_settled": false, "nearest_atoms_Å": {"As": [2.67, 2.67], "Te": [2.68, 2.69, 2.86, 2.87]}, "largest_move_of_a_host_atom_Å": 0.74, "the_cell's_moment_μB": 0, "highest_filled_orbital": {"eV": 0.02, "percent_on_the_guest": 2}, "lowest_empty_orbital": {"eV": 0.72, "percent_on_the_guest": 1}}, "0": {"is_settled": false, "nearest_atoms_Å": {"As": [2.67, 2.69], "Te": [2.73, 2.74, 2.77, 2.85]}, "largest_move_of_a_host_atom_Å": 0.83, "the_cell's_moment_μB": 1, "moment_on_the_guest_μB": 0.04, "highest_filled_orbital": {"eV": 0.35, "percent_on_the_guest": 4}, "lowest_empty_orbital": {"percent_on_the_guest": 4}}}}}, "structure": {"host": {"relaxed_in": "r²SCAN+rVV10", "relaxed_by": "our DFT code", "cell": {"a": 14.613, "b": 4.022, "c": 9.989, "beta": 94.73}, "sites": [["As", "4i", 0.1175, 0, 0.4386], ["As", "4i", 0.2951, 0, 0.8586], ["Te", "4i", 0.1283, 0, 0.9679], ["Te", "4i", 0.2785, 0, 0.3361], ["Te", "4i", 0.4653, 0, 0.7121]], "starting_structure": "a measured one from the Crystallography Open Database"}, "defect_in_r²SCAN+rVV10": {"supercell_vectors_Å": [[-0.856, 0.0, 9.952], [7.307, -10.054, 0.024], [7.307, 10.054, 0.024]], "the_16_nearest_atoms_from_the_guest_by_charge_Å": {"+5, not settled": [["Te", -2.24, 0.02, -1.36], ["As", 0.53, 0.01, -2.6], ["As", -1.14, -2.35, 0.76], ["As", -1.13, 2.36, 0.75], ["Te", 1.75, -2.1, -0.31], ["Te", 1.75, 2.11, -0.29], ["Te", 0.08, 0.01, 2.77], ["Te", 3.57, 0.0, 1.97], ["As", -2.46, 0.01, 3.55], ["Te", 3.21, 0.0, -3.25], ["Te", -3.56, -1.97, 2.07], ["Te", -3.56, 1.98, 2.06], ["Te", -1.95, -4.04, -1.12], ["Te", -1.94, 4.04, -1.13], ["Te", -0.08, -2.05, -4.15], ["Te", -0.07, 2.07, -4.15]], "+3, not settled": [["Te", -2.23, 0.01, -1.3], ["As", 0.83, 0.01, -2.49], ["As", -1.11, -2.33, 0.8], ["As", -1.1, 2.34, 0.8], ["Te", 0.27, 0.01, 2.78], ["Te", 1.78, -2.15, -0.15], ["Te", 1.78, 2.16, -0.14], ["As", -2.25, 0.01, 3.65], ["Te", 3.81, 0.01, 2.13], ["Te", -0.02, -2.01, -4.04], ["Te", -3.4, -1.98, 2.22], ["Te", -3.4, 1.99, 2.22], ["Te", -0.02, 2.02, -4.05], ["Te", -1.85, -4.06, -1.07], ["Te", -1.85, 4.06, -1.08], ["As", 0.78, -4.1, -2.03]], "+1, not settled": [["As", 0.6, 0.0, -2.58], ["Te", 1.6, 2.13, -0.11], ["As", -1.9, 1.72, 0.77], ["As", -1.9, -1.72, 0.77], ["Te", 1.62, -2.13, -0.13], ["Te", -2.65, 0.0, -1.1], ["Te", 0.49, 0.0, 2.85], ["As", 3.06, 0.01, 2.26], ["Te", -0.4, -2.06, -3.93], ["Te", -0.4, 2.06, -3.94], ["Te", 3.13, -0.01, -3.25], ["As", 0.58, -3.99, -2.05], ["As", 0.56, 4.0, -2.06], ["Te", -2.13, -3.97, -0.78], ["Te", -2.14, 3.97, -0.76], ["Te", 0.43, 3.96, 3.01]]}}}, "notes": {"on all the methods": ["Charges from +5 to −3 were calculated, in a supercell of 50 atoms whose images lie 10.0 Å apart. There, at one mean-value k-point, away from Γ, VASP relaxed 81 defect structures with PBEsol, and then, with r²SCAN+rVV10, the best at each charge that the defect held. A relaxation stops, often at its first step in the second functional, once it is predicted to gain under 4 meV more in the first or 8 meV in the second (16 after its first step), and that gain is counted. One that runs out of steps may have up to 50 meV left. The size correction (after Kumagai and Oba) uses a static permittivity of 21 to 140 by axis.", "Only its likeliest places were calculated, so a lower one may have been missed.", "A guest that takes a host atom's site, and leaves that atom between the others, can count as this defect too, but the search often misses such forms. The values aren't compared with those of the two as separate defects, which may cost less.", "Only the nearest neighbours are listed, so longer bonds may be left out.", "Every value leaves out spin–orbit coupling, which in r²SCAN+rVV10 narrows the host's gap by 0.14 eV (26%). It is strong in the 5d shell of Ta, so any level or spin that involves that shell is less sure.", "The host was relaxed with its symmetry kept. On a coarser k-mesh that both codes took, VASP's gap with the supercell's PAW files differs from our DFT code's in HSE06 by −0.042 eV (−5.5%), and in DD-RSH-CAM by −0.019 eV (−3.1%). The conduction-band bottom is set by our DFT code's gap, so depths below it from VASP's cells would change by as much against VASP's own.", "DD-RSH-CAM's share of exact exchange comes from the electronic permittivity in r²SCAN, and wasn't made self-consistent. Fitted to the screening in the random-phase approximation on r²SCAN's bands, its inverse range is 1.20 Å⁻¹.", "The search can miss a lower structure. In the quickest 59 settled defects of a random sample, twelve further random starting structures at each charge that they held lowered the least energy at some Fermi level by over 0.1 eV in 8, in r²SCAN's first supercell, and by up to 1.3 eV (26% of that gap). This record's search had no such random structures.", "These energies are the first supercell's alone, at one k-point. ", "To scale any error here, 0.1 eV is 13% of this crystal's gap in HSE06. The tests and other runs of ours that the methods' notes cite mostly used earlier builds of the programs."], "on r²SCAN+rVV10": ["The band edges are HSE06's, by our DFT code, 0.8 eV apart, with the top placed by VASP. Aligned by the mean electrostatic potential, HSE06's valence-band top lies 0.15 eV below r²SCAN+rVV10's, and its conduction-band bottom 0.09 eV above r²SCAN+rVV10's, whose gap is 0.52 eV with the supercell's settings. Unless it is said below, a deep level stays put while those edges move, so its depth changes by that edge's shift.", "The defect's levels aren't settled, since at a charge of +3 and −3 a rearrangement reached the far half of the cell. Started from the same rearrangement, the perfect supercell gains nothing that matters in PBEsol, so the rearrangement is the defect's own, and reaches too far for this cell.", "The study goes on without counting those runs of the defect, so none of the numbers below is settled. That leaves no calculated state at a charge of −3, though one there may be stable. It may lie far lower, so any formation energy below may be far too high, and any charge beyond those that were calculated is a guess. As the Fermi level rises through the gap, the defect's charge goes from +5 to +3, then +1, then 0. (+5/+3) lies 0.37 eV above the valence-band top and 0.39 eV below the conduction-band bottom. It takes more than one electron at once, and there the charge +4 lies 0.12 eV higher. But the electron at +4 is taken to move with the conduction-band bottom, and those at +3 aren't, in much the same structure, so a negative U isn't shown. (+3/+1) lies 0.40 eV above the valence-band top and 0.36 eV below the conduction-band bottom. It takes more than one electron at once (negative U), and there the charge +2 lies 0.35 eV higher by a hydrogen-like estimate. (+1/0) is shallow: no deeper state of its electron was found, and a hydrogen-like model with a calculated band mass of 0.18 free-electron masses binds it by under 0.01 eV.", "At a charge of +1, it has 3 As at 2.67 Å and 4 Te at 2.67 to 2.89 Å, and 2 As atoms have moved 0.8 Å off their sites.", "Formation energy, not settled: 2.15 eV with the Fermi level in mid-gap (0.28 eV at the valence-band top and 2.57 eV at the conduction-band bottom), under the conditions of growth that favour the defect most, with a chemical potential, counted from the element at 0 K, of −1.66 eV for Ta, in equilibrium with elemental Te and solid TaAs₂ from the Materials Project.", "At a charge of +4 the defect can capture a hole from the valence-band top, which frees 0.49 eV. Its luminescence isn't settled, since its levels aren't, so these numbers are only for information. The atoms then move, by 3.8 amu^½ Å in mass-weighted distance, and give 0.12 eV to phonons, so the emission peaks at 0.37 eV. Of that relaxation, 0.06 eV is the correction for the cell's size, mostly for the ions' polarisation beyond it. The motion and its forces are only those within the cell. They relax too little within the cell for the phonons' energy to be told from noise, but by a classical estimate the band is 0.19 eV wide at half its height at 300 K. As it came, that energy is 15 meV, for a Huang–Rhys factor of 8.6, which is only for information. The two states' parabolas cross 0.27 eV up, which is the classical barrier to capture without light. Any error in HSE06's gap passes into these energies. This capture is at the level (+5/+4), 0.49 eV above the valence-band top and 0.27 eV below the conduction-band bottom. That isn't among the levels above, since the state at a charge of +4 misses being stable by 0.12 eV where it comes nearest.", "At a charge of +5, +3, +1, −1, −2 and −3 at least one starting structure didn't settle, or moved atoms too far out for this cell, and is left out. Where Ta has a partly filled d or f shell, its levels are less sure, since r²SCAN misplaces such a shell. At a charge of +5 the correction for the cell's size is 1.0 eV. It takes the charge as a point, and hasn't been tested here at so high a charge, so what rests on that state is less sure than usual.", "These further numbers aren't settled. States at a charge of +3 and −3 aren't counted, since a rearrangement reached the far half of the cell. A state at a charge of 0 isn't counted, since some of the charge is in a band. If they are counted, then by r²SCAN+rVV10's own states, at +5, +4, +3, +2, +1, 0, −1, −2 and −3, (+5/+3) lies 0.14 eV above the valence-band top, (+3/−3) lies 0.17 eV below the conduction-band bottom and the metastable (+1/0) lies 0.11 eV below the conduction-band bottom. A carrier in a wide orbital is counted from its band edge there, and moves with it from r²SCAN to HSE06. The energy of so spread an electron depends on the cell. At its one k-point, the perfect crystal's lowest empty level lies 0.09 eV above the conduction-band bottom. The formation energy in mid-gap is then 1.69 eV, under the conditions of growth that favour the defect most.", "The chemical potentials rest on energies at 0 K in r²SCAN+rVV10, by our DFT code, of the elements, the host and any competing phases, each relaxed within its symmetry and searched for lower magnetic states in small cells. Those phases were picked from lists of known and predicted crystals by earlier calculations and learned potentials' estimates, so one may have been missed. Unmeasured cells that seem to be only the host with a little of the guest weren't counted."], "on HSE06": ["The defect's levels aren't settled, since at a charge of +3 and −3 a rearrangement reached the far half of the cell. Started from the same rearrangement, the perfect supercell gains nothing that matters in PBEsol, so the rearrangement is the defect's own, and reaches too far for this cell. The study goes on without counting those runs of the defect, so none of the numbers below is settled. That leaves no calculated state at a charge of −3, though one there may be stable. It may lie far lower, so any formation energy below may be far too high, and any charge beyond those that were calculated is a guess.", "Our DFT code then relaxed the perfect cell and nine of the defect's structures in HSE06, on the same lattice but without dispersion forces. The perfect cell's atoms moved by up to 0.03 Å, which gained 0.08 eV, and the defect's structures were given the same moves beforehand. The valence-band top and the gap of 0.73 eV are HSE06's by our DFT code for the crystal's own cell, whose atoms were relaxed likewise, but on a k-mesh and with its symmetry kept. That narrowed the gap by 0.03 eV.", "At each structure's end our DFT code searched for a lower electronic state, with the net spin free. The atoms were held in that search, so it can miss a state that is lower only once they have moved. For the states that count it found none more than 0.03 eV lower.", "At a charge of +3 the defect was also relaxed from the structure and spin that it has in DD-RSH-CAM, which gave no clearly lower state that it holds tightly.", "As the Fermi level rises through the gap, the defect's charge goes from +5 to +3, then 0. (+5/+3) lies 0.24 eV above the valence-band top and 0.49 eV below the conduction-band bottom. It takes more than one electron at once (negative U), and there the charge +4 lies 0.22 eV higher. (+3/0) lies 0.56 eV above the valence-band top and 0.17 eV below the conduction-band bottom. It takes more than one electron at once (negative U), and there the charge +2 lies 0.16 eV higher by a hydrogen-like estimate and +1 lies 0.03 eV higher.", "Counting from the valence-band top, the study from r²SCAN+rVV10's energies, in HSE06's gap of 0.76 eV on r²SCAN's structure, has (+5/+3) at 0.37 eV; (+3/+1) at 0.40 eV; (+1/0) shallow, under 0.01 eV from the conduction-band bottom by a hydrogen-like model.", "The defect's own relaxation in HSE06 gained 0.04 eV at +5, 0.03 eV at +4, 0.34 eV at +3, 0.04 eV at +1 and 0.17 eV at 0. At a charge of 0 a carrier has a wide orbital, which in so small a cell gains up to 0.09 eV too much by exchange with itself, so it may be bound that much less.", "At a charge of +4 the defect can capture a hole from the valence-band top, which frees 0.47 eV. Its luminescence isn't settled, since its levels aren't, so these numbers are only for information. The atoms then move, by 4.1 amu^½ Å in mass-weighted distance, and give 0.13 eV to phonons, so the emission peaks at 0.33 eV. Of that relaxation, 0.06 eV is the correction for the cell's size, mostly for the ions' polarisation beyond it. The motion and its forces are only those within the cell. They relax too little within the cell for the phonons' energy to be told from noise, but by a classical estimate the band is 0.19 eV wide at half its height at 300 K. As it came, that energy is 13 meV, for a Huang–Rhys factor of 10.3, which is only for information. The two states' parabolas cross 0.21 eV up, which is the classical barrier to capture without light. Any error in HSE06's gap passes into these energies. This capture is at the level (+5/+4), 0.47 eV above the valence-band top and 0.27 eV below the conduction-band bottom. That isn't among the levels above, since the state at a charge of +4 misses being stable by 0.22 eV where it comes nearest.", "At a charge of +5, +3, +1, −1, −2 and −3 at least one starting structure didn't settle, or moved atoms too far out for this cell, and is left out. Where Ta has a partly filled d or f shell, its levels are less sure, since its starting structures and spins come from semilocal functionals, and a hybrid too can misplace such a shell. That near the valence-band top, and at so high a charge, (+5/+3) may not lie in the gap at all, given the error of the correction for the cell's size. At a charge of +5 the correction for the cell's size is 0.5 eV. It takes the charge as a point, and hasn't been tested here at so high a charge, so what rests on that state is less sure than usual.", "These further numbers aren't settled. States at a charge of +3 and −3 aren't counted, since a rearrangement reached the far half of the cell before the hybrid's own relaxation. If they are counted, then by HSE06's own states, at +5, +4, +3, +1, 0 and −3, (+5/+3) lies 0.15 eV above the valence-band top, and (+3/−3) lies 0.13 eV below the conduction-band bottom."], "on DD-RSH-CAM": ["The defect's levels aren't settled, since at a charge of +3 and −3 a rearrangement reached the far half of the cell. Started from the same rearrangement, the perfect supercell gains nothing that matters in PBEsol, so the rearrangement is the defect's own, and reaches too far for this cell. The study goes on without counting those runs of the defect, so none of the numbers below is settled. That leaves no calculated state at a charge of −3, though one there may be stable. It may lie far lower, so any formation energy below may be far too high, and any charge beyond those that were calculated is a guess.", "Our DFT code then relaxed the perfect cell and nine of the defect's structures in DD-RSH-CAM, on the same lattice but without dispersion forces. The perfect cell's atoms moved by up to 0.02 Å, which gained 0.01 eV, and the defect's structures were given the same moves beforehand. The valence-band top and the gap of 0.60 eV are DD-RSH-CAM's by our DFT code for the crystal's own cell, whose atoms were relaxed likewise, but on a k-mesh and with its symmetry kept. That hardly changed the gap. DD-RSH-CAM's share of exact exchange falls from 100% at short range to 3% at long range, which is the inverse of the crystal's electronic permittivity, and is half way between at 0.4 Å.", "At each structure's end our DFT code searched for a lower electronic state, with the net spin free. The atoms were held in that search, so it can miss a state that is lower only once they have moved. For the states that count it found none more than 0.03 eV lower.", "At a charge of +3 the defect was also relaxed from the structure and spin that it has in HSE06, which gave the state that counts, whose gain on relaxing is from there.", "As the Fermi level rises through the gap, the defect's charge goes from +5 to +3, then +1, then 0. (+5/+3) lies 0.18 eV above the valence-band top and 0.42 eV below the conduction-band bottom. It takes more than one electron at once (negative U), and there the charge +4 lies 0.13 eV higher. (+3/+1) lies 0.41 eV above the valence-band top and 0.20 eV below the conduction-band bottom. It takes more than one electron at once (negative U), and there the charge +2 lies 0.19 eV higher by a hydrogen-like estimate. (+1/0) lies 0.47 eV above the valence-band top and 0.13 eV below the conduction-band bottom.", "Counting from the valence-band top, the study from r²SCAN+rVV10's energies, in HSE06's gap of 0.8 eV, has (+5/+3) at 0.37 eV; (+3/+1) at 0.40 eV; (+1/0) shallow, under 0.01 eV from the conduction-band bottom by a hydrogen-like model. That puts (+5/+3) 0.39 eV and (+3/+1) 0.36 eV below HSE06's conduction-band bottom.", "The defect's own relaxation in DD-RSH-CAM gained 0.03 eV at +5, 0.03 eV at +4, 0.03 eV at +3, 0.03 eV at +1 and 0.06 eV at 0. At a charge of 0 a carrier has a wide orbital, which in so small a cell gains up to 0.06 eV too much by exchange with itself, so it may be bound that much less.", "At a charge of +4 the defect can capture a hole from the valence-band top, which frees 0.32 eV. Its luminescence isn't settled, since its levels aren't, so these numbers are only for information. The atoms then move, by 4.2 amu^½ Å in mass-weighted distance, and give 0.11 eV to phonons, so the emission peaks at 0.21 eV. Of that relaxation, 0.05 eV is the correction for the cell's size, mostly for the ions' polarisation beyond it. The motion and its forces are only those within the cell. They relax too little within the cell for the phonons' energy to be told from noise, but by a classical estimate the band is 0.18 eV wide at half its height at 300 K. As it came, that energy is 13 meV, for a Huang–Rhys factor of 8.3, which is only for information. The two states' parabolas cross 0.10 eV up, which is the classical barrier to capture without light. Any error in DD-RSH-CAM's gap passes into these energies. This capture is at the level (+5/+4), 0.32 eV above the valence-band top and 0.29 eV below the conduction-band bottom. That isn't among the levels above, since the state at a charge of +4 misses being stable by 0.13 eV where it comes nearest.", "At a charge of +5, +3, +1, −1, −2 and −3 at least one starting structure didn't settle, or moved atoms too far out for this cell, and is left out. Where Ta has a partly filled d or f shell, its levels are less sure, since its starting structures and spins come from semilocal functionals, and a hybrid too can misplace such a shell. That near the valence-band top, and at so high a charge, (+5/+3) may not lie in the gap at all, given the error of the correction for the cell's size. At a charge of +5 the correction for the cell's size is 0.5 eV. It takes the charge as a point, and hasn't been tested here at so high a charge, so what rests on that state is less sure than usual.", "These further numbers aren't settled. States at a charge of +3 and −3 aren't counted, since a rearrangement reached the far half of the cell before the hybrid's own relaxation. If they are counted, then by DD-RSH-CAM's own states, at +5, +4, +3, +1, 0 and −3, (+5/+3) lies 0.07 eV above the valence-band top, and (+3/−3) lies 0.13 eV below the conduction-band bottom."]}, "run_times": ["HSE06 single point, with a search for lower states, in our DFT code, 2 runs (50 to 51 atoms): 138 to 183 s each on 8 vCPUs (AMD EPYC).", "HSE06 relaxation, with a search for lower states, in our DFT code, 11 runs (50 to 51 atoms): 180 to 3,143 s each on 8 vCPUs (AMD EPYC, Intel Xeon).", "HSE06 band edges of the host in our DFT code (10 atoms): 23 s on 16 vCPUs (AMD EPYC).", "HSE06 relaxation of the host's own cell in our DFT code (10 atoms): 131 s on 8 vCPUs (Intel Xeon).", "HSE06 band edges of the host in our DFT code (10 atoms): 117 s on 8 vCPUs (Intel Xeon).", "DD-RSH-CAM single point, with a search for lower states, in our DFT code, 2 runs (50 to 51 atoms): 120 to 211 s each on 8 vCPUs (AMD EPYC).", "DD-RSH-CAM relaxation, with a search for lower states, in our DFT code, 12 runs (50 to 51 atoms): 169 to 985 s each on 8 vCPUs (AMD EPYC, Intel Xeon).", "DD-RSH-CAM band edges of the host in our DFT code (10 atoms): 25 s on 16 vCPUs (AMD EPYC).", "DD-RSH-CAM relaxation of the host's own cell in our DFT code (10 atoms): 118 s on 8 vCPUs (Intel Xeon).", "DD-RSH-CAM band edges of the host in our DFT code (10 atoms): 53 s on 8 vCPUs (AMD EPYC)."]}